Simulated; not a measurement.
{"formula": "Rb2CuFe(CN)6", "space_group": "I4/mmm", "property": "magnetic ordering temperature, exchange couplings and magnons", "method": {"name": "r²SCAN fit to collinear orders' energies, with a classical Monte Carlo", "program": "The DFT code and UppASD 6.0.2", "known_error": "Our tests had too few crystals with such spins to give its error."}, "notes": ["These values belong to the calculated collinear order, which may well not be the real one, and another order would have others.", "The couplings are from the energies of collinear orders, with the relaxed crystal held. 9 runs were made, in cells of up to 64 atoms. The k-meshes have 12 to 36 points.", "The remaining notes are on the crystal's structure and ground state.", "r²SCAN can choose the wrong magnetic order, or give one to a crystal that really has none."], "caution": "Some of these results are doubtful; see the notes after them.", "values": {"curie_temperature_K": null}, "structure": {"cell": {"a": 7.061, "c": 10.985}, "sites": [["Rb", "4d", 0, 0.5, 0.25], ["Cu", "2a", 0, 0, 0], ["Fe", "2b", 0, 0, 0.5], ["C", "4e", 0, 0, 0.3286], ["C", "8h", 0.3128, 0.3128, 0], ["N", "4e", 0, 0, 0.2221], ["N", "8h", 0.1961, 0.1961, 0]], "relaxed_in": "r²SCAN", "starting_structure": "a calculated one from the Materials Project"}, "ground_state": {"method": "r²SCAN", "program": "dft", "energy_above_hull_meV_per_atom": 141, "magnetic_order": "ferromagnetic", "kind_of_order_is_decided_in_this_method": false}, "notes_on_the_results": {"notes": ["The fit is too poor for any of the figures below to be given as a value. Such a misfit comes from couplings of more than two spins, from orbitals that are filled differently in different orders, or from longer couplings than could be fitted.", "They are fitted to E = −Σ J e·e over pairs of unit vectors, so a positive J favours parallel spins. There are 2 couplings, out to 7.4 Å, which take in those of longer bonds. Of the couplings, 1 is too small to tell from none, and taken as none. The fit misses the energies by 0.17 meV per spin, where those energies span 0.44 meV per spin. The spins are Cu 1.0 μB, by the orders' net moments.", "No coupling reaches 0.01 meV, so its spins are as good as free, and there are no values.", "The remaining notes are on the crystal's structure and ground state.", "The crystal's relaxation began in space group Fm-3m with 16 atoms in the primitive cell, and didn't keep that symmetry.", "The magnetic order is undecided, since the lowest states are too close to rank with confidence.", "Without a U, the gap in r²SCAN of a compound with moments on an open d shell can be several times too narrow."]}, "run_times": {"this_property": ["r²SCAN single point, 9 runs (spin-polarised): from 12 s (32 atoms, 36 k-points) to 41 s (64 atoms, 3×3×3 k-mesh) on 16 vCPUs (AMD EPYC), summing to 3.1 min."]}}